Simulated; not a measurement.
{"title": "A matched pair for the selective deposition of HfO₂: Hf(NMe₂)₄, with aniline as the inhibitor, on W(110) and on dried SiO₂", "precursor": "Hf(NMe₂)₄ [tetrakis(dimethylamido)hafnium]", "inhibitor": "aniline", "co-reactant": "H₂O [water]", "series": ["Selective deposition: Hf(NMe₂)₄ [tetrakis(dimethylamido)hafnium], after aniline, on two surfaces. The first is bare W(110), and the second is each member in turn"], "method": "Plane-wave PAW DFT, on periodic slabs. Learned potentials quenched any glass and proposed the poses and paths, and r²SCAN+rVV10 refined the lowest, so it gives the structures, bond lengths and charges. The other functionals' energies are single points on those structures, with hybrids only where the slab has a gap. A lower pose or path may exist, and only a few sorts of first reaction were searched. On a layer those were up to three sorts at what is left of the surface, and one attack on the inhibitor.", "known_errors": "Such calculations failed our test of whether they predict a measured selectivity. A kinetic rule, which we fixed beforehand, turned their energies into a call of growth on one surface, on the other, or with no selectivity. It was right for 22 of 50 published cases (44%), where always saying “no selectivity” is right for 25. Of the 25 selective cases it got 6 and had 3 backwards, and it called 9 of the other 25 selective. Where all the functionals agreed it was right for 19 of 38. On 24 further cases it got 11, as does that same guess. This tests the slabs, the energies and that rule together, and says nothing of any one energy's accuracy. The simpler comparisons of rates that are given here weren't tested themselves, and neither they nor the methods' agreement should be read as a forecast of whether or where a film grows. Each surface is one small, ideal patch, which is taken to stay as it is. A rate is that of the most reactive site that was found, however scarce, so a face with few such sites can seem as reactive as one with many. Steps, grain boundaries, dirt, later reactions, the precursor's decomposition in the gas and the growth of nuclei are left out, so a ratio of first steps' rates isn't a film's selectivity. This method's transition states missed our check against measurements: r²SCAN+rVV10 put 18 of 19, mostly of small molecules on silicon and metals, lower against the gas than experiments do, and was off by 0.38 eV on average (76% of their mean size, or 3.7 decades in a rate at 250 °C), and rev-vdW-DF2 by 0.30 eV (59%). A second check judged r²SCAN+rVV10's mean errors by pass marks that we fixed beforehand. Its measurements are mostly of small molecules, and its desorptions mostly of weakly bound ones, near 200 K. The 55 free-energy barriers to desorption from metals were 22% off, mostly too high, which passes, but is no better than guessing one value for all (rev-vdW-DF2 was 30% off, mostly too low, and misses). Without Au and Ag r²SCAN+rVV10's error is 32%, which would miss. The 31 on bare oxides and graphite were 18% off, which passes (rev-vdW-DF2 was 29% off, and misses). The 20 prefactors of desorption were 1.5 decades off, mostly too high, which only just passes, but is no better than guessing one value for all. The 16 free-energy barriers to a first reaction on metals were 26% off, mostly too low, which misses (rev-vdW-DF2 was 26% off, mostly too low, and misses). The 14 free-energy barriers to a layer's decomposition on metals were 51% off, mostly too high, which misses, and is no better than guessing one value for all (rev-vdW-DF2 was 50% off, and misses). The worst was four times too high, in a perfect layer that left its fragments no free site, and 3 more layers gave no value. The 10 chances that a precursor reacts at a collision were 4.2 decades off, too high in 8, which misses, and is no better than guessing one value for all (rev-vdW-DF2 was 4.0 decades off, too high in 8, and misses). About half of those references are our estimates from the dose that saturates a face, whereas the calculation is for its best site. The 12 chances that H₂ or CH₄ reacts at a collision with a metal were 1.6 decades off, too high in 12, which passes (rev-vdW-DF2 was 1.0 decades off, too high in 10, and passes). The 43 full layers' densities were 27% off, which misses. On metals the outcome was right for 42 of 43 molecules that react on heating, and 18 of 27 that leave whole, which misses. Another 5 of its slowest cases hadn't ended. No rate was checked for a precursor of Mo, Ru or Hf, on a native oxide, or for any precursor on a layer. The dried SiO₂ slab isn't in its lowest form. The values here count from the slab as it was prepared, unless they say otherwise. ", "definitions": "Energies are electronic ones, in eV, with no zero-point term. A binding energy, a top and a reaction energy count from the surface and the molecule apart, and are negative where they lie lower. A reaction's top is its highest saddle, or what stands in for one, and its products may lie higher still. Its barrier is that top above the whole molecule's bound state, as it's given. No barrier was searched between that state and the gas or a path's start, so the desorption barrier is taken as the binding's size. A reaction's values are those of the site where its path was followed, and its product may lie lower at another. A table of the fastest reaction's rates takes each method's own fastest at each temperature. But on a layer each reaction's way in from the gas was followed too, and gives the top where it's the harder step. A layer's loss counts from the intact layer, with any co-reactant apart. It's that of one of the better-held molecules, so a weaker one may go sooner, and the last ones later. A method that has no value for it is given r²SCAN+rVV10's in the fates. Those and the uptakes are a freshly dosed layer's, before any co-reactant. A star marks what is bound to the surface, and ·H a molecule or ligand that has taken up a hydrogen.", "rates": {"about": "Rates are by transition-state theory, from each named method's energies on r²SCAN+rVV10's structures, with a value for each temperature. The spread is the range of the methods' logarithms. rev-vdW-DF2 and optB88-vdW are close kin, so their agreement shows little. Gases are ideal, with their translation, rigid rotation, symmetry number and spin. Calculated vibrations are r²SCAN+rVV10's harmonic ones, of the whole molecule and of the surface's light atoms that it engages. A small imaginary one counts as real, and any under 50 cm⁻¹ is raised to that. Estimated vibrations come from a rule of ours, which turns a gas's rigid motions into soft vibrations and is fitted to calculated ones, so their prefactors are only typical ones. On 919 calculated states, most of them outside that fit, it misses the free energy's thermal part by 12% on average (about 13-fold in a rate at 280 °C), and by far more with bulky ligands, so it's shifted to match a like calculated state where there is one. For a bulky precursor that is bonded or reacting on an insulator's layer, that shift instead comes from fits of ours to how tightly its structure is held, made on about 4,000 calculated states. With each face left out in turn, they miss those states' thermal part by 5% on average (about threefold in a rate at 250 °C). They're less sure in the most crowded states, and at a top that is no saddle. On a conductor's layer the same fits are used, and are less sure, since they were made on insulators. They're corrected there by half of their mean miss on the clean face, for that precursor or else for others. Every site is taken to cover 0.2 nm², to match the calculated one, to ignore its neighbours and to trap each molecule that strikes it while it's empty. Desorption follows from that by detailed balance. “At once” marks a constant over kT/h, about 10¹³ s⁻¹, where this theory fails and no spread is given. A reaction's rate is how fast an unreacted site is converted for good, if that were its only reaction. A product can fall back until its by-product leaves, or until a further step uses it up, which is assumed to take a second. Only the time that a site spends unreacted is counted, so a rate can exceed that step's. A layer's group that leaves as a molecule counts as lost only once it's in the gas. An H atom that splits off an arriving molecule on a metal is assumed not to return. The rate includes the wait for a molecule, so it can't exceed the collisions, and methods that all reach that limit may still differ on the barrier. Tunnelling, other conformers and a weakly bound molecule's free gliding are left out, so the spread isn't the whole error. These are single steps on an ideal face, and not rates of growth.", "celsius": [150, 250, 350], "pressures_Pa": {"precursor": 10, "inhibitor": 100, "co-reactant": 100}}, "surfaces": {"W(110)": {"is": "bare W(110)", "work_function_eV": {"r²SCAN+rVV10": 4.99}}, "dried SiO₂": {"is": "dried amorphous SiO₂, with strained, exposed Si and 1.4 free OH per nm²", "note": "This is one patch of 1.5 nm² of one glass, whose sites differ from each other and from other patches'. It has strained small rings, and hollows about 5 Å deep. Its two silanols are a vicinal pair, with no hydrogen bond. One top Si is strongly flattened, and may be unusually reactive.", "slab's_band_edges_from_the_vacuum_eV": {"r²SCAN+rVV10": {"highest_filled": -8.0, "lowest_empty": -2.2}, "HSE06-D3(BJ)": {"highest_filled": -8.93, "lowest_empty": -2.02}}}}, "precursor_on_the_clean_surfaces": {"W(110)": {"cell": "1.13 nm², 64 atoms before the gas, 3×3 k-points and 510 eV", "whole_molecule": {"held_by": "3 bonds between its Hf and the face's W and 3 bonds between its N and the face's W", "shortest_distances_Å": {"its Hf to the face's W": 2.97, "its N to the face's W": 2.3}, "its_most_stretched_bond": "Hf–N, by 7%", "bader_charge_of_the_bound_molecule_e": -0.37, "binding_energy_eV": {"r²SCAN+rVV10": -4.02, "rev-vdW-DF2": -3.41, "optB88-vdW": -3.36, "spread": "0.66 eV (16%)"}, "vibrations": "calculated", "desorption": {"log10_prefactor_per_second_at_250_C": 23.8, "log10_rate_constant_per_second": {"r²SCAN+rVV10": [-23.7, -14.6, -8.5], "rev-vdW-DF2": [-16.6, -8.8, -3.6], "optB88-vdW": [-15.9, -8.3, -3.2], "spread": [7.8, 6.3, 5.3]}}}, "fastest_reaction_by_r²SCAN+rVV10_at_250_C": {"equation": "Hf(NMe₂)₄ → C₈H₂₃HfN₄* + H*, by C–H scission", "sort": "scission of one of its C–H bonds", "lengths_at_its_top_Å": {"C–H, parting": 1.48}, "bader_charge_of_the_gas's_atoms_at_its_end_e": -1.24, "reaction_energy_eV": {"r²SCAN+rVV10": -4.89, "rev-vdW-DF2": -4.13, "optB88-vdW": -3.96, "spread": "0.93 eV (19%)"}, "vibrations": "calculated", "log10_prefactor_per_second_at_250_C": 13.2}, "other_reactions": [{"equation": "Hf(NMe₂)₄ → Hf(NMe₂)₃* + NMe₂*", "doubts": ["Some of these results are doubtful; see the notes after them."], "r²SCAN+rVV10": {"reaction_energy_eV": -4.24}, "notes_on_the_results": {"doubts": ["At 250 °C its product mostly falls back.", "One of its bonds parts where no saddle was located, so its saddle is that of another stage."]}}]}, "dried SiO₂": "It isn't given here."}, "inhibitor_on_the_clean_surfaces": {"W(110)": {"cell": "1.13 nm², 64 atoms before the gas, 3×3 k-points and 510 eV", "whole_molecule": {"held_by": "10 bonds between its C and the face's W and 1 bond between its N and the face's W", "shortest_distances_Å": {"its C to the face's W": 2.19, "its N to the face's W": 2.28}, "its_most_stretched_bond": "C–C, by 6%", "bader_charge_of_the_bound_molecule_e": -1.12, "binding_energy_eV": {"r²SCAN+rVV10": -3.68, "rev-vdW-DF2": -3.2, "optB88-vdW": -2.91, "spread": "0.77 eV (21%)"}, "vibrations": "calculated", "desorption": {"log10_prefactor_per_second_at_250_C": 19.5, "log10_rate_constant_per_second": {"r²SCAN+rVV10": [-24.6, -16.1, -10.4], "rev-vdW-DF2": [-18.8, -11.5, -6.5], "optB88-vdW": [-15.3, -8.7, -4.2], "spread": [9.3, 7.4, 6.2]}}}, "fastest_reaction_by_r²SCAN+rVV10_at_250_C": {"equation": "aniline → NHPh* + H*, by N–H scission", "doubts": ["Some of these results are doubtful; see the notes after them."], "sort": "scission of its N–H bond", "lengths_at_its_top_Å": {"N–H, parting": 1.38}, "bader_charge_of_the_gas's_atoms_at_its_end_e": -1.82, "vibrations": "calculated", "log10_prefactor_per_second_at_250_C": 13.5, "notes_on_the_results": {"doubts": ["By r²SCAN+rVV10 at 250 °C its H could return within a second, so its rate holds only if that H is carried off.", "Its reaction energy is that of a lower form of the product, to which no way was calculated."]}}, "other_reactions": [{"equation": "aniline → C₆H₆N* + H*, by C–H scission"}]}, "dried SiO₂": {"cell": "1.45 nm², 95 atoms before the gas, 1×1 k-points and 540 eV", "whole_molecule": {"held_by": "1 bond between its N and the face's Si and 1 hydrogen bond between its H and the face's O", "shortest_distances_Å": {"its N to the face's Si": 1.92, "its H to the face's O": 2.27}, "its_most_stretched_bond": "N–C, by 5%", "bader_charge_of_the_bound_molecule_e": 0.08, "binding_energy_eV": {"rev-vdW-DF2": -1.64, "optB88-vdW": -1.87, "HSE06-D3(BJ)": -1.85, "ωB97M-V": -1.86}, "vibrations": "calculated", "desorption": {"log10_prefactor_per_second_at_250_C": 18.4, "log10_rate_constant_per_second": {"rev-vdW-DF2": [0.6, 4.0, 6.3], "optB88-vdW": [-2.1, 1.9, 4.5], "HSE06-D3(BJ)": [-1.9, 2.0, 4.6], "ωB97M-V": [-2.0, 1.9, 4.5]}}}, "fastest_reaction_by_r²SCAN+rVV10_at_250_C": {"equation": "aniline → NHPh* + H*, by N–H scission, opening one of the face's Si–O bonds", "doubts": ["Some of these results are doubtful; see the notes after them."], "sort": "scission of its N–H bond", "lengths_at_its_top_Å": {"N–H, parting": 1.1, "O–Si, parting": 2.35, "H–O, forming": 1.49, "N–Si, forming": 1.84}, "bader_charge_of_the_gas's_atoms_at_its_end_e": -0.11, "vibrations": "calculated", "log10_prefactor_per_second_at_250_C": 13.1, "notes_on_the_results": {"doubts": ["By r²SCAN+rVV10 at 250 °C its product mostly falls back, so its rate rests on the assumed further step, and would be higher if that is quicker."]}}}}, "inhibitor_layers": {"W(110)": {"form": "a layer of C₆H₆N from aniline, held by N–W and C–W bonds (aniline → C₆H₆N* + ½ H₂)", "molecules_in_the_cell": 4, "molecules_per_nm2": 2.7, "height_Å": 3.5, "bonds_to_the_face": {"N–W": {"for_each_molecule": 2.0, "mean_Å": 2.21}, "C–W": {"for_each_molecule": 6.0, "mean_Å": 2.4}}, "share_of_the_face_hidden_from_above": 0.9, "widest_opening_from_above_Å": 1.9, "widest_opening_with_one_missing_Å": 4.2, "energy_of_adding_the_first_eV": {"r²SCAN+rVV10": -3.16, "rev-vdW-DF2": -2.84, "optB88-vdW": -2.62, "spread": "0.54 eV (17%)"}, "loss_by_H₂O": {"equation": "C₆H₆N* + H₂O → aniline + OH*", "doubts": ["Some of these results are doubtful; see the notes after them."], "note": "In r²SCAN+rVV10 its top is crossed far faster than this, and the rate is set by the escape of what leaves.", "vibrations": "calculated", "notes_on_the_results": {"doubts": ["The layer is crowded, in that its weakest molecule gains 1.6 eV less than a lone one in r²SCAN+rVV10. Any one molecule's loss can relieve that, so a fast loss may only thin the layer."]}}}, "dried SiO₂": {"form": "a layer of C₆H₆N and H from aniline, held by N–Si bonds, in which each molecule has opened one of the face's own bonds (aniline → C₆H₆N* + H*)", "doubts": ["Some of these results are doubtful; see the notes after them."], "molecules_in_the_cell": 2, "molecules_per_nm2": 1.4, "height_Å": 2.9, "bonds_to_the_face": {"N–Si": {"for_each_molecule": 1.0, "mean_Å": 1.72}}, "hydrogen_bonds": {"the face's O–H to its N": {"for_each_molecule": 0.5, "mean_Å": 1.77}}, "share_of_the_face_hidden_from_above": 0.47, "widest_opening_from_above_Å": 5.3, "widest_opening_with_one_missing_Å": 9.9, "face's_protons_left_in_the_cell": {"O–H": 4}, "energy_of_adding_the_first_eV": {"r²SCAN+rVV10": -2.66, "rev-vdW-DF2": -2.34, "optB88-vdW": -2.59, "HSE06-D3(BJ)": -2.81, "ωB97M-V": -2.67, "spread": "0.47 eV (18%)"}, "notes_on_the_results": {"doubts": ["The layer that we call full hides 47% of the face, not counting the face's own groups, and has an opening 5.3 Å wide. One more molecule can be added, and only our criterion on its energy stops the layer there.", "Its first molecule's energy is -2.66 eV in r²SCAN+rVV10, where the separate calculation of its reactions on the clean face gave -1.99, at another site or in another pose or cell.", "The layer with a hole lies 1.3 eV above the best packing of as many molecules, and one of its face's atoms is 2.4 Å from its place on the clean face. So the hole may be more reactive than a site that was never filled."]}}}, "precursor_on_a_full_layer": {"W(110)": {"cell": "1.48 nm², with 136 atoms in the slab and its layer, 2×2 k-points and a cutoff of 510 eV", "whole_molecule": {"held_by": "no bond or hydrogen bond, going by distances", "shortest_distances_Å": {"its H to an inhibitor's H": 2.1}, "height_of_its_Hf_above_the_undisturbed_layer's_highest_heavy_atom_Å": 1.7, "bader_charge_of_the_bound_molecule_e": -0.01, "binding_energy_eV": {"r²SCAN+rVV10": -0.97, "rev-vdW-DF2": -0.82, "optB88-vdW": -1.12, "spread": "0.30 eV (31%)"}, "vibrations": "estimated", "desorption": {"log10_prefactor_per_second_at_250_C": 19.1, "log10_rate_constant_per_second": {"r²SCAN+rVV10": [8.8, 10.8, 12.1], "rev-vdW-DF2": [10.6, 12.3, "at once"], "optB88-vdW": [7.1, 9.4, 11.0], "spread": [3.5, 2.9, null]}}}, "fastest_reaction_by_r²SCAN+rVV10_at_250_C": {"equation": "Hf(NMe₂)₄ → C₈H₂₃HfN₄* + H*, by C–H scission", "doubts": ["Some of these results are doubtful; see the notes after them."], "sort": "scission of one of its C–H bonds", "lengths_at_its_top_Å": {"C–H, parting": 1.63}, "reaction_energy_eV": {"r²SCAN+rVV10": -0.86, "rev-vdW-DF2": -0.47, "optB88-vdW": -0.64, "spread": "0.39 eV (45%)"}, "vibrations": "estimated", "log10_prefactor_per_second_at_250_C": 11.6, "notes_on_the_results": {"doubts": ["By r²SCAN+rVV10 at 250 °C its H could return within a second, so its rate holds only if that H is carried off.", "Its saddle wasn't followed down to the reactants and the products.", "The search moved inhibitors by up to 1.9 Å across the face, and the energies include that. No barrier to those moves was calculated, so the layer may block more than this shows."]}}, "other_reactions": [{"equation": "Hf(NMe₂)₄ → Hf(NMe₂)₃* + NMe₂*", "doubts": ["Some of these results are doubtful; see the notes after them."], "r²SCAN+rVV10": {"reaction_energy_eV": -0.54}, "notes_on_the_results": {"doubts": ["At 250 °C its product mostly falls back.", "The search moved inhibitors by up to 2.3 Å across the face, and the energies include that. No barrier to those moves was calculated, so the layer may block more than this shows."]}}, {"equation": "[C₆H₅N]H* + Hf(NMe₂)₄ → [C₆H₅N]Hf(NMe₂)₃* + HNMe₂, where the inhibitor's group is in square brackets", "r²SCAN+rVV10": {"reaction_energy_with_the_by_product_in_the_gas_eV": -0.62}}]}, "dried SiO₂": {"note": "These take the layer as given, though r²SCAN+rVV10 doesn't show it to stay at 350 °C.", "cell": "1.45 nm², with 123 atoms in the slab and its layer, 1×1 k-points and a cutoff of 540 eV", "not_searched": ["The products of a reaction in which the face's Si–O bond parts didn't keep their bonds as DFT relaxed them."], "whole_molecule": {"held_by": "bonding of its N to the face's Si and bonding of its Hf to the face's O", "shortest_distances_Å": {"its Hf to the face's O": 2.27, "its N to the face's Si": 1.85}, "height_of_its_Hf_above_the_undisturbed_layer's_highest_heavy_atom_Å": -0.2, "bader_charge_of_the_bound_molecule_e": 0.04, "binding_energy_eV": {"rev-vdW-DF2": -1.62, "optB88-vdW": -2.08, "HSE06-D3(BJ)": -1.84, "ωB97M-V": -2.09}, "vibrations": "estimated", "desorption": {"log10_prefactor_per_second_at_250_C": 23.1, "log10_rate_constant_per_second": {"rev-vdW-DF2": [5.2, 8.6, 10.9], "optB88-vdW": [-0.3, 4.2, 7.2], "HSE06-D3(BJ)": [2.6, 6.6, 9.2], "ωB97M-V": [-0.4, 4.1, 7.2]}}}, "other_reactions": [{"equation": "[C₆H₅N]H* + Hf(NMe₂)₄ → [C₆H₅N]Hf(NMe₂)₃* + HNMe₂, where the inhibitor's group is in square brackets", "doubts": ["Some of these results are doubtful; see the notes after them."], "r²SCAN+rVV10": {"reaction_energy_with_the_by_product_in_the_gas_eV": -0.59}, "notes_on_the_results": {"doubts": ["Its saddle wasn't followed down to the reactants and the products."]}}, {"equation": "Hf(NMe₂)₄ → its products* (H–N formed)", "doubts": ["Some of these results are doubtful; see the notes after them."], "r²SCAN+rVV10": {"reaction_energy_eV": -1.54}, "notes_on_the_results": {"doubts": ["No barrier was found.", "At 250 °C its product mostly falls back.", "That nothing hinders its way from the gas is the learned potential's finding alone.", "Other bonds changed too, or an inhibitor was pushed up, and the energies include that."]}}]}}, "precursor_on_a_layer_with_one_molecule_missing": {"W(110)": {"cell": "1.48 nm², with 123 atoms in the slab and its layer, 2×2 k-points and a cutoff of 510 eV", "whole_molecule": {"held_by": "hydrogen bonding of its N to an inhibitor's H", "shortest_distances_Å": {"its N to an inhibitor's H": 2.35}, "height_of_its_Hf_above_the_undisturbed_layer's_highest_heavy_atom_Å": 2.6, "bader_charge_of_the_bound_molecule_e": -0.05, "binding_energy_eV": {"r²SCAN+rVV10": -1.08, "rev-vdW-DF2": -0.88, "optB88-vdW": -1.17, "spread": "0.29 eV (27%)"}, "vibrations": "estimated", "desorption": {"log10_prefactor_per_second_at_250_C": 19.1, "log10_rate_constant_per_second": {"r²SCAN+rVV10": [7.6, 9.8, 11.3], "rev-vdW-DF2": [10.0, 11.7, 12.9], "optB88-vdW": [6.4, 8.9, 10.5], "spread": [3.6, 2.8, 2.4]}}}, "fastest_reaction_by_r²SCAN+rVV10_at_250_C": {"equation": "[C₆H₅N]H* + Hf(NMe₂)₄ → [C₆H₅N]Hf(NMe₂)₃* + HNMe₂, where the inhibitor's group is in square brackets", "sort": "an attack at the inhibitor's own N–H", "lengths_at_its_top_Å": {"N–H, parting": 1.43, "H–N, forming": 1.23, "Hf–N, forming": 3.92}, "reaction_energy_with_the_by_product_in_the_gas_eV": {"r²SCAN+rVV10": -1.25, "rev-vdW-DF2": -0.98, "optB88-vdW": -1.15, "spread": "0.27 eV (22%)"}, "desorption_barrier_of_the_by_product_eV": "The products lie under 0.1 eV higher apart than where the path ended, which may be a strained state.", "vibrations": "estimated", "log10_prefactor_per_second_at_250_C": 11.6}, "other_reactions": [{"equation": "Hf(NMe₂)₄ → C₈H₂₃HfN₄* + H*, by C–H scission", "r²SCAN+rVV10": {"reaction_energy_eV": -1.73}}]}}, "comparison": {"about": "These are calculated steps on ideal slabs, and no forecast of whether or where a film grows, even where the methods agree. A rule that we built on such steps called 22 of 50 published cases of selective deposition rightly (44%), where always saying “no selectivity” gets 25. What follows comes from the same states as the rates above. The precursor's uptake is how often an empty site gains it for at least a second. Where the bound molecule stays that long, every collision is assumed to count, less any that a calculated saddle before that state turns back. Otherwise it's the collisions times the chance of its likeliest reaction that leaves its central atom there. It has a range where a product can fall back or carry that atom off, or where the whole molecule, if it ignored its neighbours, would fill most sites but leaves within a second, as the further step that uses that state up takes a second or no time. Where r²SCAN+rVV10 has a by-product leave within that second, its calculated exit is the further step, and gives no range. By our own criterion the inhibitor stays where a lone molecule takes the layer's form within 100 s at 100 Pa, and then can't return to the gas within a second. A form that loses an H to a metal, or an acidic one to a bare metallic nitride's N or a metal's adsorbed O (whose hop to the metal is assumed), stays instead unless it's over 0.2 eV uphill in free energy, with that H adsorbed or gone as H₂ at 0.1 Pa, and always where we lack the H's energy. The layer is then taken to be complete, unless heat removes one of its molecules, or takes one over the top of a scission on a metal (other than a β hydrogen's), within a second, which may only thin it, and the precursor then has no rate. Nor has it where a form that wouldn't last crosses such a top, or loses one of two fragments other than H, sooner than it returns to the gas. Otherwise, where no form stays the surface is taken to be clean, though a few molecules may still break there, and where only another form does, whose layer wasn't calculated, the precursor has no rate. A layer is full by our own cut-off on what a further molecule gains, and a missing molecule's site is as it was before the inhibitor came. Further bonds, cross-links and reactions of a molecule's leftover ligands are left out, and only a few sorts of loss were searched. A form that has given off a by-product is assumed not to return, though on a hydroxylated oxide it might, by taking a neighbouring OH's proton.", "the_inhibitor's_fate": {"W(110)": {"note": "These leave out its decomposition, which has no calculated rate.", "r²SCAN+rVV10": ["stays unless it decomposes", "stays unless it decomposes", "stays unless it decomposes"], "rev-vdW-DF2": ["stays unless it decomposes", "stays unless it decomposes", "stays unless it decomposes"], "optB88-vdW": ["stays unless it decomposes", "stays unless it decomposes", "stays unless it decomposes"]}, "dried SiO₂": {"note": "These leave out its decomposition, which has no calculated rate.", "r²SCAN+rVV10": ["stays", "stays", "has no known fate (its layer's energies and a lone molecule's disagree)"], "rev-vdW-DF2": ["stays", "has no known fate (its layer's energies and a lone molecule's disagree)", "has no known fate (its layer's energies and a lone molecule's disagree)"], "optB88-vdW": ["stays", "stays", "has no known fate (its layer's energies and a lone molecule's disagree)"], "HSE06-D3(BJ)": ["stays", "stays", "has no known fate (its layer's energies and a lone molecule's disagree)"], "ωB97M-V": ["stays", "stays", "has no known fate (its layer's energies and a lone molecule's disagree)"]}}, "at_250_C": {"the inhibitor": "By r²SCAN+rVV10, on W(110) the inhibitor stays unless it decomposes, and on dried SiO₂ it stays. On W(110) no rate is given for the layer's loss by heat. On dried SiO₂ the layer that we call full hides only 47% of the face, not counting any groups of the face's own. On dried SiO₂ no rate is given for the layer's loss by heat or H₂O. By rev-vdW-DF2, on dried SiO₂ it has no known fate (its layer's energies and a lone molecule's disagree)."}}, "run_times": {"about": "Measured hours of all the calculations that this pair draws on, most of which other records share. A card is a GPU.", "programs": ["dft", "dft", "PET-MAD-S 1.6.0", "dft-python", "simple-dftd3 1.7"], "r²SCAN+rVV10": {"core_hours": 1024.65}, "rev-vdW-DF2": {"core_hours": 143.34}, "optB88-vdW": {"core_hours": 157.14}, "HSE06-D3(BJ)": {"core_hours": 51.79, "card_hours": 0.01}, "ωB97M-V": {"core_hours": 151.95, "card_hours": 0.01}, "searches, and other runs": {"core_hours": 586.28, "card_hours": 0.3}}}